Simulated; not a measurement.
{"formula": "CsTl2VCl6", "space_group": "R-3", "property": "effective masses", "method": {"name": "r²SCAN+U+rVV10 without spin–orbit coupling or phonons, as the bare bands' conductivity masses, averaged over each edge's carriers at 300 K", "program": "The DFT code and BoltzTraP2 26.3.1"}, "notes": ["A carrier's mass is the harmonic mean over directions.", "The distance to the next band is the least at one k-point, among the states within 0.1 eV of the edge.", "A density-of-states mass is that of one band with both spins which would hold as many carriers.", "The moments are held in their order, which a real crystal may have lost at 300 K. Another order, even of nearly the same energy, can halve or double a heavy mass.", "These masses can depend strongly on the U, and with the same U two codes differed by a quarter in one of our tests. Real carriers in such a crystal may hop as small polarons, which are left out.", "Coordinates of k are in the reciprocal axes of the conventional cell.", "The remaining notes are on the crystal's structure and ground state.", "In our tests on five chlorides and bromides, the gap in r²SCAN with a U was up to 1.5 eV too narrow.", "r²SCAN+U+rVV10 can choose the wrong magnetic order, or give one to a crystal that really has none."], "caution": "Some of these results are doubtful; see the notes after them.", "values": {"electron_mass_mₑ": 7.7, "electron_masses_by_direction_mₑ": {"in the ab plane": 14, "along c": 4.1}, "electron_density_of_states_mass_mₑ": 4.1, "effective_density_of_conduction_states_at_300_K_per_cm3": 2.1e+20, "conduction_bottom_at": "Γ", "distance_to_the_next_conduction_band_of_its_spin_eV": 1.54, "distance_to_the_conduction_bottom_of_the_other_spin_eV": 1.23, "hole_mass_mₑ": 5.9, "hole_masses_by_direction_mₑ": {"in the ab plane": 4.4, "along c": 18}, "hole_density_of_states_mass_mₑ": 7.5, "effective_density_of_valence_states_at_300_K_per_cm3": 5.1e+20, "valence_top_at": "zone-boundary point k = (0.5, 0, 0.5)", "distance_to_the_next_valence_band_of_its_spin_eV": 0.0, "distance_to_the_valence_top_of_the_other_spin_eV": 0.62}, "structure": {"cell": {"a": 8.114, "c": 16.381}, "sites": [["Cs", "3a", 0, 0, 0], ["Tl", "6c", 0, 0, 0.2661], ["V", "3b", 0, 0, 0.5], ["Cl", "18f", 0.0179, 0.2492, 0.5844]], "relaxed_in": "r²SCAN+U+rVV10 (U = 1 eV on V)", "starting_structure": "a calculated one from the Alexandria database"}, "ground_state": {"method": "r²SCAN+U+rVV10", "program": "dft", "energy_above_hull_meV_per_atom": 59, "magnetic_order": "ferromagnetic", "kind_of_order_is_decided_in_this_method": false}, "notes_on_the_results": {"notes": ["The gap of these bands, 1.45 eV, is well under HSE06's, 2.85, but HSE06 can overstate the gaps of such compounds, so either may be the nearer.", "The remaining notes are on the crystal's structure and ground state.", "The crystal's relaxation moved far from the starting structure.", "The crystal's relaxation began in space group R3 with 10 atoms in the primitive cell, and ended within 0.03 Å of the higher symmetry of space group R-3.", "The magnetic order is undecided, since the lowest states are too close to rank with confidence. The spins lie 7.2 Å or more apart and hardly couple, so they would be paramagnetic at all but the lowest temperatures.", "The gap depends on the order: in r²SCAN+U+rVV10 and on the same k-points, another state, with opposed spins and no net moment, has a gap that is 0.06 eV wider."], "on_the_method": {"known_error": "We have no test on magnets or on bands as narrow as its electrons' and holes', whose masses depend strongly on the functional and the U, and whose real carriers often hop as small polarons."}}, "run_times": {"this_property": ["r²SCAN+U+rVV10 single point with band energies, 5 runs (10 atoms, 6×6×6 k-mesh, spin-polarised): from 45 s (bands at 30 k-points) to 98 s (bands at 320 k-points) on 16 vCPUs (Intel Xeon), summing to 5.5 min.", "BoltzTraP2, band interpolation and Boltzmann transport (10 atoms, 3 bands, 485 irreducible k-points): 6 s on 4 vCPUs (Intel Xeon).", "Together these used 88 vCPU-minutes."]}}